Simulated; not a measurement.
{"material": "amorphous Fe₆₉B₁₇Co₁₄", "nominal_atomic_percent": {"B": 17.0, "Co": 14.0, "Fe": 69.0}, "how_its_cells_were_made": "The learned potential PET-OMat-S 1.0 cooled 4 melts of about 100 atoms (starting temperature 2500 to 2800 K) at 69 to 77 K/ps, with its pressure corrected to DFT's, to 45% of their starting temperature, and then to 300 K in a few ps. VASP, in r²SCAN at one k-point, with collinear spin from a ferromagnetic start, then relaxed each glass's atoms and volume at 0 K. So fast a quench leaves more disorder than a real glass has, and the composition may really crystallise or unmix.", "cell": "Number 3 of 4. One cell's values scatter about the glass's.", "atoms_in_the_cell": {"B": 16, "Co": 14, "Fe": 67}, "structure": {"method": "A learned potential's quench, relaxed in r²SCAN by VASP.", "cubic_cell_side_angstrom": 10.136, "positions_angstrom": {"B": [[1.5, 6.21, 5.09], [1.17, 1.15, 5.02], [1.54, 3.39, 2.14], [7.33, 0.19, 0.28], [6.4, 1.73, 8.13], [4.98, 9.64, 3.44], [0.62, 3.37, 8.99], [8.59, 3.97, 7.22], [2.02, 1.0, 7.72], [6.12, 9.1, 0.66], [7.61, 6.64, 1.68], [4.02, 5.94, 1.69], [6.45, 7.52, 6.73], [8.17, 0.15, 6.37], [3.54, 4.71, 8.87], [6.51, 4.62, 4.25]], "Co": [[5.75, 5.84, 2.78], [2.53, 3.35, 0.21], [6.98, 2.59, 4.32], [2.41, 8.96, 0.81], [0.4, 1.62, 3.07], [5.62, 0.5, 9.52], [6.81, 3.85, 8.48], [7.8, 2.12, 6.7], [9.6, 5.57, 1.38], [2.17, 9.85, 6.16], [0.04, 3.29, 0.82], [9.22, 4.81, 8.99], [0.31, 6.99, 8.44], [2.58, 9.92, 3.48]], "Fe": [[5.79, 7.01, 0.67], [0.35, 5.16, 6.77], [8.66, 8.36, 7.36], [8.05, 0.38, 8.55], [8.17, 8.71, 1.03], [6.61, 4.28, 6.23], [5.45, 2.05, 6.16], [0.71, 7.37, 0.63], [4.12, 0.56, 7.67], [4.35, 4.13, 7.01], [8.22, 8.71, 5.03], [9.88, 9.19, 9.5], [6.95, 2.33, 0.19], [2.35, 3.11, 7.98], [4.5, 1.61, 3.5], [4.83, 6.07, 5.72], [0.74, 1.34, 9.28], [2.38, 4.38, 5.64], [3.26, 6.61, 9.92], [0.39, 2.65, 6.69], [7.39, 4.74, 0.61], [8.75, 4.11, 5.14], [6.61, 0.32, 4.6], [3.02, 1.96, 5.93], [0.8, 7.84, 6.4], [3.23, 5.77, 3.81], [1.94, 5.5, 1.62], [1.43, 5.2, 9.35], [4.61, 2.09, 1.01], [3.65, 3.86, 2.32], [8.84, 2.54, 8.81], [7.98, 6.03, 7.21], [4.61, 3.8, 4.57], [6.52, 0.8, 2.13], [0.6, 4.7, 3.65], [2.27, 2.71, 3.93], [8.39, 6.84, 9.72], [8.15, 5.17, 3.1], [3.89, 7.83, 2.62], [7.22, 6.47, 4.94], [4.39, 9.89, 1.54], [3.03, 0.84, 9.67], [2.32, 1.42, 1.71], [2.71, 6.14, 7.36], [8.54, 2.82, 2.54], [9.11, 7.58, 2.89], [2.01, 8.95, 8.45], [0.01, 0.24, 6.98], [4.36, 8.68, 9.52], [6.29, 9.74, 6.92], [6.65, 8.25, 8.76], [9.08, 1.08, 0.87], [9.14, 1.34, 4.9], [4.33, 8.14, 7.15], [2.9, 7.83, 5.11], [5.45, 6.05, 8.34], [0.42, 9.34, 4.39], [5.55, 8.17, 4.89], [0.47, 9.57, 1.86], [6.58, 8.31, 2.77], [4.66, 2.77, 8.89], [1.39, 7.44, 3.12], [9.6, 6.54, 4.93], [6.11, 3.47, 2.37], [4.96, 4.61, 0.33], [8.56, 10.12, 3.04], [4.29, 10.08, 5.33]]}}, "density": {"method": "The volume that VASP's r²SCAN gave after the learned potential's quench.", "known_error": "Against 31 measured amorphous metals it was 3% high on average, and its root-mean-square error in a change was 9%.", "g_per_cm3": 7.56}}